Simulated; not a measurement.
{"property": "how strain changes a hop's barrier", "host": "zinc-blende CdTe", "formula": "CdTe", "defect": "In on a site of Cd paired with a vacancy of Cd", "symbol": "In_Cd–v_Cd", "method": "Plane-wave PAW DFT, in a supercell of 256 sites with one k-point away from Γ, Gaussian smearing of 0.01 eV and no symmetry, at 0 K and without vibrations, dispersion or spin–orbit coupling. The starts are the lowest form and the highest saddle of the lowest path for long-range travel that a search with elastic bands had found in r²SCAN, without strain and with an older build. That path keeps the vacancy within 6.5 Å of the guest. r²SCAN relaxed the atoms to 0.005 eV/Å without strain, and to 0.01 at each strain of the series. The saddle, to twice those forces, came from a minimum-mode search that tested its curvature and order once but not its ends, and was mostly followed by relaxations across that mode and our own Newton steps along it. HSE06 and PBEsol each moved the atoms again, without strain. Each method has its own lattice and elastic constants, and its cutoff's middle is 450 eV in r²SCAN, 390 eV in HSE06 and 390 eV in PBEsol. Each relaxed cell was searched for lower electronic states. A strained one starts from the unstrained structure and magnetic order, so another form may come lower under strain. Dipoles come from the stress less the perfect supercell's, averaged over the defect's own symmetry. Charged formation energies have Kumagai and Oba's correction, with r²SCAN's static permittivity and its slope in the strain. Their dipoles take the band edge's own slope, in place of the program's estimated offset. A barrier is a plain difference of energies.", "known_error": "This kind missed its check against measurements. The main methods missed five measured migration volumes, all small, by 93% of their mean size on average. Only one was in a host with a gap, germanium, where r²SCAN has the right sign but over twice the size. No saddle's anisotropy was checked. A migration volume can depend on the supercell's size, mostly in oxides and Ge. In r²SCAN a larger supercell changed 13 of 77 migration volumes by over 10% and 0.5 Å³, with a median of 19% among those. Ten of them were among the 32 in oxides, and two among the five in Ge.", "definitions": "Strain and stress are positive in tension. The conventional cell's a lies along x and its b in the plane of x and y, and tensors are listed as xx, yy, zz, yz, xz and xy. The elastic dipole is minus the formation energy's slope in the strain, with the atoms' chemical potentials fixed. The relaxation volume is that energy's slope in the pressure, where 1 Å³ is 6.24 meV/GPa. It's the crystal's change of volume at a fixed number of sites. An atom's listed neighbours are only its nearest, and may leave out bonds that are over about a tenth longer. So these volumes and the series leave out the new site that a vacancy's atom may take elsewhere, which its formation volume and enthalpy would include. A charged defect's values depend on where its electrons go, and have the Fermi level tied to the valence band's top unless they name the conduction band. Where a strain splits either edge, dipoles and slopes take its mean. The barrier is the saddle's energy over the lowest form's, which needn't lie beside it, and leaves out the defect's formation. The migration dipole is the saddle's less the mean over the lowest form's orientations, and a positive migration volume means that pressure raises the barrier. Under biaxial strain the crystal is a film on the named plane with a free face, and under uniaxial stress a bar along the named direction with free sides, both by linear elasticity. Slopes are for the printed orientation under each equivalent plane or direction. The series takes at each sign the one that lowers the energy most, as if the defect could turn, and does so for the form and the saddle separately, so it gives the easiest copy of this hop, which needn't be enough for long-range travel. The barrier's slopes hold only while a strain splits the lowest form's orientations by less than kT.", "notes": ["This charge needn't be the stable one at a given Fermi level.", "The test that the saddle is of first order didn't settle."], "host_crystal": {"space_group": "F-43m", "a_b_c_Å": {"r²SCAN": [6.557, 6.557, 6.557], "HSE06": [6.564, 6.564, 6.564], "PBEsol": [6.489, 6.489, 6.489]}, "volume_per_atom_Å3": {"r²SCAN": 35.25, "HSE06": 35.35, "PBEsol": 34.16}, "bulk_modulus_GPa": {"r²SCAN": 40, "HSE06": 40, "PBEsol": 41}, "elastic_constants_in_r²SCAN_GPa": {"C11": 52, "C12": 35, "C44": 20}, "band_gap_eV": {"r²SCAN": 1.17, "HSE06": 1.5, "PBEsol": 0.65}, "gap_under_pressure_meV_per_GPa": {"r²SCAN": 79.7, "HSE06": 86.0, "PBEsol": 70.5}}, "lowest_form": {"charge": -1, "net_spin_μB": 0, "structure_in_r²SCAN": {"point_group_within_0.04_Å": "m", "in_words": "One In has 4 Te at 2.77 to 2.85 Å, and lies on a site of Cd, which in the perfect crystal has 4 neighbours at a mean 2.84 Å. A site of Cd, which in the perfect crystal has 4 neighbours at a mean 2.84 Å, is empty, with 4 Te at 2.54 to 2.61 Å from its middle.", "nearest_atoms_Å": ["In -1.61 -1.61 -0.04", "Te 3.07 3.07 -1.44", "Te 3.09 0.15 1.50", "Te 0.15 3.09 1.50", "Te 0.09 0.09 -1.43", "Te -3.30 -3.30 -1.59", "Te -0.03 -3.26 1.67", "Te -3.26 -0.03 1.67"]}, "Bader_charges_and_volumes_in_r²SCAN": "In +0.85 e and 25.4 Å³; the perfect host's Cd +0.62 e and 24.9 Å³; the perfect host's Te -0.62 e and 45.6 Å³", "elastic_dipole_eV": {"r²SCAN": [-7.0, -7.0, -7.2, 0.0, 0.0, 0.2], "HSE06": [-6.5, -6.5, -6.7, 0.0, 0.0, 0.2], "PBEsol": [-8.8, -8.8, -8.9, 0.0, 0.0, 0.1]}, "relaxation_volume_Å3": {"r²SCAN": -28.2, "HSE06": -26.6, "PBEsol": -34.2}, "relaxation_volume_with_the_Fermi_level_at_the_conduction_band_Å3": {"r²SCAN": -41.0, "HSE06": -40.4, "PBEsol": -45.5}}, "saddle": {"charge": -1, "net_spin_μB": 0, "structure_in_r²SCAN": {"point_group_within_0.04_Å": "mm2", "in_words": "One In lies between the sites, with 1 Te at 2.72 Å and 4 Te at 3.11 Å. A site of Cd, which in the perfect crystal has 4 neighbours at a mean 2.84 Å, is empty, with 1 Te at 2.50 Å, 2 Te at 2.67 Å and 1 Te at 3.05 Å from its middle. A second has the same distances. The host's other largest moves are Te by 0.34 Å, Te by 0.34 Å and Te by 0.34 Å.", "nearest_atoms_Å": ["In 0.00 0.00 0.50", "Te -3.07 -3.07 -1.72", "Te 3.07 3.07 -1.72", "Te 0.02 -2.99 1.36", "Te 2.98 -0.02 1.36", "Te -2.99 0.02 1.36", "Te -0.02 2.99 1.36", "Te 0.00 0.00 -2.23"]}, "Bader_charges_and_volumes_in_r²SCAN": "In +0.93 e and 23.3 Å³", "elastic_dipole_eV": {"r²SCAN": [-10.5, -10.5, -5.6, 0.0, 0.0, -1.5], "HSE06": [-10.1, -10.1, -4.8, 0.0, 0.0, -1.5], "PBEsol": [-11.6, -11.6, -7.0, 0.0, 0.0, -1.9]}, "relaxation_volume_Å3": {"r²SCAN": -35.2, "HSE06": -33.7, "PBEsol": -39.0}, "relaxation_volume_with_the_Fermi_level_at_the_conduction_band_Å3": {"r²SCAN": -48.0, "HSE06": -47.5, "PBEsol": -50.3}}, "hop": {"largest_moves_between_its_ends": "In by (3.2, 3.2, 0.0) Å", "barrier_eV": {"r²SCAN": 1.31, "HSE06": 1.4, "PBEsol": 1.24}, "migration_dipole_eV": {"r²SCAN": [-3.4, -3.4, 1.5, 0.0, 0.0, -1.5], "HSE06": [-3.5, -3.5, 1.8, 0.0, 0.0, -1.5], "PBEsol": [-2.8, -2.8, 1.8, 0.0, 0.0, -1.9]}, "migration_volume_Å3": {"r²SCAN": -7.0, "HSE06": -7.1, "PBEsol": -4.9}, "slopes_of_the_barrier": {"meV_per_%_of_biaxial_strain": {"(0 0 1)": {"r²SCAN": 88, "HSE06": 93, "PBEsol": 81}, "(0 1 0), (1 0 0)": {"r²SCAN": -27, "HSE06": -28, "PBEsol": -28}}, "meV_per_%_of_strain_under_uniaxial_stress": {"[1 1 0]": {"r²SCAN": 60, "HSE06": 61, "PBEsol": 59}, "[1 -1 0]": {"r²SCAN": 29, "HSE06": 31, "PBEsol": 22}, "[1 0 -1], [0 1 1], [0 1 -1], [1 0 1]": {"r²SCAN": -13, "HSE06": -14, "PBEsol": -14}}}, "classical_rates_with_an_assumed_prefactor_of_1e13_per_s": {"at_400_°C": {"log10_of_hops_per_s": {"r²SCAN": 3.2, "HSE06": 2.5, "PBEsol": 3.7}, "factor_at_1_GPa_of_pressure": {"r²SCAN": 2.1, "HSE06": 2.1, "PBEsol": 1.7}, "range_of_the_methods_in_decades": 1.2}}}, "agreement_of_the_methods": "Each of the defect's volumes and slopes has 3 methods. Of the 10 that aren't close to zero, they agree on every sign, and their range is a median 12% of the largest size.", "series_in_r²SCAN": {"hydrostatic_pressure": {"volume_change_%": [-1.5, 0.0, 1.5], "pressure_GPa": [0.63, 0.0, -0.58], "lowest_form": {"mean_distance_from_In_to_its_4_nearest_Te_Å": [2.822, 2.832, 2.843], "mean_distance_from_an_empty_site_of_Cd_to_its_neighbours_Å": [2.507, 2.559, 2.609]}, "saddle": {"mean_distance_from_In_to_its_1_nearest_Te_Å": [2.715, 2.723, 2.732], "mean_distance_from_an_empty_site_of_Cd_to_its_neighbours_Å": [2.689, 2.723, 2.757]}, "barrier_eV": [1.28, 1.308, 1.333]}, "biaxial_strain_on_(0 0 1)_unless_another_is_named": {"strain_%": [-2.0, -1.0, 0.0, 1.0, 2.0], "stress_GPa": [-0.84, -0.41, 0.0, 0.38, 0.74], "volume_change_per_unit_strain": 0.65, "lowest_form": {"plane": ["(0 1 0)", "(0 1 0)", null, "(0 0 1)", "(0 0 1)"], "mean_distance_from_In_to_its_4_nearest_Te_Å": [2.823, 2.827, 2.832, 2.836, 2.839], "mean_distance_from_an_empty_site_of_Cd_to_its_neighbours_Å": [2.521, 2.539, 2.559, 2.583, 2.612]}, "saddle": {"plane": ["(0 0 1)", "(0 0 1)", null, "(0 1 0)", "(0 1 0)"], "mean_distance_from_In_to_its_1_nearest_Te_Å": [2.729, 2.726, 2.723, 2.73, 2.735], "mean_distance_from_an_empty_site_of_Cd_to_its_neighbours_Å": [2.695, 2.709, 2.723, 2.739, 2.758]}, "barrier_eV": [1.132, 1.22, 1.308, 1.276, 1.23]}, "uniaxial_stress_along_[1 1 0]_unless_another_is_named": {"strain_%": [-1.0, 0.0, 1.0], "stress_GPa": [-0.4, 0.0, 0.39], "volume_change_per_unit_strain": 0.33, "lowest_form": {"direction": ["[1 -1 0]", null, "[1 1 0]"], "mean_distance_from_In_to_its_4_nearest_Te_Å": [2.83, 2.832, 2.833], "mean_distance_from_an_empty_site_of_Cd_to_its_neighbours_Å": [2.548, 2.559, 2.576]}, "saddle": {"direction": ["[1 1 0]", null, "[1 0 -1]"], "mean_distance_from_In_to_its_1_nearest_Te_Å": [2.725, 2.723, 2.727], "mean_distance_from_an_empty_site_of_Cd_to_its_neighbours_Å": [2.714, 2.723, 2.731]}, "barrier_eV": [1.248, 1.308, 1.295]}}, "run_times": ["r²SCAN relaxation and search for lower states of the perfect supercell, in the DFT code (256 atoms): 874 s on 32 vCPUs (Intel Xeon).", "r²SCAN relaxation and search for lower states, in the DFT code (255 atoms): 949 s on 32 vCPUs (AMD EPYC 9755).", "r²SCAN relaxations and searches for lower states under strain of the perfect supercell, in the DFT code, 6 runs (256 atoms): 649 to 2,309 s each on 32 vCPUs (AMD EPYC, AMD EPYC 9755).", "r²SCAN relaxations and searches for lower states under strain, in the DFT code (255 atoms): 6,458 s on 32 vCPUs (Intel Xeon 6975P-C).", "r²SCAN saddle search and search for lower states, in the DFT code (255 atoms): 3,530 s on 32 vCPUs (AMD EPYC 9755).", "r²SCAN saddle searches and searches for lower states under strain, in the DFT code (255 atoms): 4,717 s on 32 vCPUs (AMD EPYC).", "HSE06 relaxation and search for lower states of the perfect supercell, in the DFT code (256 atoms): 171 s on one H100.", "HSE06 relaxation and search for lower states, in the DFT code (255 atoms): 173 s on one H100.", "HSE06 saddle search and search for lower states, in the DFT code (255 atoms): 177 s on one H100.", "PBEsol relaxation and search for lower states of the perfect supercell, in the DFT code (256 atoms): 576 s on 32 vCPUs (AMD EPYC 9755).", "PBEsol relaxation and search for lower states, in the DFT code (255 atoms): 638 s on 32 vCPUs (AMD EPYC 9755).", "PBEsol saddle search and search for lower states, in the DFT code (255 atoms): 481 s on 32 vCPUs (Intel Xeon 6975P-C)."]}